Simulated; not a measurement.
{"formula": "BeSnAsP", "space_group": "Cc", "property": "surface energy and band edges", "of": {"face": "(1 1 0)", "terminations": ["Be, with P at 0.54 Å beneath it as cut", "As, with Sn at 0.89 Å beneath it as cut"]}, "method": {"name": "r²SCAN on a slab", "program": "dft"}, "notes": ["The cut breaks 8.8 Be–As (2.28 Å) and 2.9 Sn–P (2.53 Å) bonds per nm², for the two new faces together.", "The slab's two sides differ, so its energy and stress are their means, and any pair of numbers is in the order of the terminations.", "The slab is bare and stoichiometric. A learned potential (PET-OMat) chose its cut.", "The values leave out spin–orbit coupling."], "caution": "Some of these results are doubtful; see the notes after them.", "values": {"mean_surface_energy_J_per_m2": null, "ionisation_energy_eV": null, "electron_affinity_eV": null}, "structure": {"cell": {"a": 7.8, "b": 7.793, "c": 6.754, "beta": 125}, "sites": [["Be", "4a", 0, 0.1161, 0], ["Sn", "4a", 0.0118, 0.3711, 0.4994], ["As", "4a", 0.354, 0.152, 0.2493], ["P", "4a", 0.406, 0.4002, 0.7498]], "relaxed_in": "r²SCAN", "starting_structure": "a calculated one from the Open Quantum Materials Database", "slab": {"atoms": 40, "thickness_A": 24.7, "surface_cell": {"a": 5.51, "b": 6.75, "gamma": 113.9}}}, "ground_state": {"method": "r²SCAN", "program": "dft", "energy_above_hull_meV_per_atom": 5, "magnetic_order": "none"}, "notes_on_the_results": {"notes": ["As cut, the slab has an electric field inside, from a polar cut or from charge that passes between its sides, and it wasn't relaxed. Another termination of this face needn't have one. Such a field tilts a slab's levels, and makes its energy depend on its thickness. So its figures are unreliable, and none is given as a value.", "The remaining notes are on the crystal's structure and ground state.", "At its size, the gap in r²SCAN is typically 20 to 40% too narrow, by our tests, and can be under half the real one."], "on_the_method": {"known_error": "None applies, since it gives no value."}}, "run_times": {"this_property": ["The learned potential PET-OMat, first guess at the structure, which DFT may not use (8 atoms): 10 s on 4 vCPUs (AMD EPYC).", "The learned potential PET-OMat, screening and relaxations of candidate slabs, 5 runs (at most 128 atoms): from 55 s (1 face) to 3.6 min (13 faces) on 16 vCPUs, summing to 7.6 min.", "r²SCAN relaxation in a fixed cell (24 atoms, 9 k-points, cell with vacuum, 5 steps): 21 s on 16 vCPUs (AMD EPYC).", "r²SCAN single point (24 atoms, 25 k-points, cell with vacuum): 20 s on 16 vCPUs (AMD EPYC).", "r²SCAN single point, 3 runs (8 atoms): from 18 s (225 k-points) to 67 s (1,120 k-points) on 4 vCPUs, summing to 1.9 min.", "r²SCAN relaxation in a fixed cell, 7 runs (cell with vacuum): from 18 s (24 atoms, 9 k-points, 5 steps) to 54 s (64 atoms, 8 k-points, 7 steps) on 16 vCPUs (AMD EPYC), summing to 4.0 min.", "r²SCAN single point, 18 runs: from 12 s (16 atoms, 126 k-points) to 93 s (40 atoms, 80 k-points, cell with vacuum) on 16 vCPUs (AMD EPYC), summing to 11 min.", "r²SCAN single point, 7 runs: from 7 s (8 atoms, 63 k-points) to 23 s (24 atoms, 9 k-points, cell with vacuum) on 4 vCPUs (AMD EPYC), summing to 1.8 min.", "r²SCAN single point with band energies, 4 runs (cell with vacuum): from 51 s (40 atoms, 25 k-points, bands at 20 k-points) to 2.4 min (64 atoms, 18 k-points, bands at 22 k-points) on 16 vCPUs (AMD EPYC), summing to 5.0 min.", "r²SCAN single point with band energies, 2 runs (8 atoms, bands at 1 k-point): 8 s (45 k-points) and 12 s (100 k-points) on 4 vCPUs (AMD EPYC).", "HSE06 single point with band energies (8 atoms, 100 k-points, bands at 4 k-points): 31 s on 16 vCPUs (AMD EPYC).", "HSE06 single point, 4 runs (cell with vacuum): from 37 s (24 atoms, 9 k-points) to 2.0 min (48 atoms, 6 k-points) on 16 vCPUs (AMD EPYC), summing to 3.9 min.", "Together these used 9.0 vCPU-hours.", "These runs were for 6 cuts of its faces together."]}}